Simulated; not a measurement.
{"formula": "Ba(N3)Cl", "space_group": "P2_1/m", "property": "surface energy and band edges", "of": {"face": "(0 0 1)", "termination": "N, with 2 N at 0.13 Å beneath it as cut"}, "method": {"name": "r²SCAN on a slab, with HSE06 for the band edges that are marked so", "program": "dft", "known_error": "In our tests on ten faces, ionisation energies were on average 0.4 eV off in HSE06 and 0.8 in r²SCAN, and up to 1.1 and 1.7 too low (MgO), and seven faces' affinities 0.3 and 0.4 eV off on average, and up to 0.9 and 1.2; the surface energy is untested."}, "notes": ["The band edges are the crystal's own, and leave out the face's states in the gap.", "The cut breaks 7.9 Ba–N (2.97 Å) bonds per nm², for the two new faces together.", "The slab is bare and stoichiometric. A learned potential (PET-OMat) chose its cut and starting positions, from which r²SCAN relaxed it, with its middle held. A reconstruction may have been missed.", "The remaining notes are on the crystal's structure and ground state.", "r²SCAN makes azides too stable beside N₂. So an azide can seem stable though the real one would release energy by giving off N₂.", "The gap in r²SCAN is typically 20 to 30% too narrow, by our tests."], "values": {"surface_energy_J_per_m2": 0.19, "ionisation_energy_eV": 6.28, "electron_affinity_eV": 1.75, "ionisation_energy_hse06_eV": 6.81, "electron_affinity_hse06_eV": 1.45, "gap_at_face_eV": 4.24, "filled_surface_states_above_valence_top_eV": 0.29, "tensile_surface_stress_averaged_over_directions_N_per_m": 0.6, "outer_atoms_move_out_from_slab_middle_A": {"N": -0.08}}, "structure": {"cell": {"a": 5.6, "b": 4.519, "c": 7.838, "beta": 101.45}, "sites": [["Ba", "2e", 0.1842, 0.25, 0.2625], ["N", "2e", 0.1388, 0.25, 0.8788], ["N", "2e", 0.3457, 0.25, 0.8669], ["N", "2e", 0.5507, 0.25, 0.8572], ["Cl", "2e", 0.7373, 0.25, 0.4467]], "relaxed_in": "r²SCAN", "starting_structure": "a calculated one from the Materials Project", "slab": {"atoms": 30, "thickness_A": 23.0, "surface_cell": {"a": 4.52, "b": 5.6, "gamma": 90.0}}}, "ground_state": {"method": "r²SCAN", "program": "dft", "energy_above_hull_meV_per_atom": 20, "magnetic_order": "none"}, "run_times": {"this_property": ["The learned potential PET-OMat, first guess at the structure, which DFT may not use (10 atoms): 12 s on 4 vCPUs (AMD EPYC).", "The learned potential PET-OMat, screening and relaxations of candidate slabs, 3 runs (at most 128 atoms): from 49 s (1 face) to 4.8 min (13 faces) on 16 vCPUs (AMD EPYC), summing to 7.6 min.", "r²SCAN relaxation in a fixed cell (20 atoms, 12 k-points, cell with vacuum, 6 steps): 15 s on 4 vCPUs (Intel Xeon 6975P-C).", "r²SCAN relaxation in a fixed cell (30 atoms, 6 k-points, cell with vacuum, 7 steps): 17 s on 16 vCPUs (AMD EPYC).", "r²SCAN single point, 3 runs: from 4 s (10 atoms, 80 k-points) to 14 s (20 atoms, 20 k-points, cell with vacuum) on 4 vCPUs (Intel Xeon 6975P-C), summing to 23 s.", "r²SCAN single point (30 atoms, 12 k-points, cell with vacuum): 9 s on 16 vCPUs (AMD EPYC).", "r²SCAN relaxation in a fixed cell, 4 runs (cell with vacuum): from 18 s (30 atoms, 12 k-points, 7 steps) to 42 s (50 atoms, 6 k-points, 5 steps) on 16 vCPUs, summing to 1.9 min.", "r²SCAN single point, 4 runs (cell with vacuum): from 14 s (30 atoms, 12 k-points) to 27 s (50 atoms, 12 k-points) on 16 vCPUs (Intel Xeon), summing to 74 s.", "r²SCAN single point, 4 runs: from 7 s (10 atoms, 72 k-points) to 29 s (30 atoms, 6 k-points, cell with vacuum) on 4 vCPUs (Intel Xeon), summing to 61 s.", "r²SCAN single point with band energies, 3 runs (cell with vacuum): from 26 s (50 atoms, 12 k-points, bands at 29 k-points) to 54 s (50 atoms, 12 k-points, bands at 22 k-points) on 16 vCPUs, summing to 1.9 min.", "r²SCAN single point with band energies, 2 runs (10 atoms, bands at 1 k-point): 5 s (24 k-points) and 6 s (36 k-points) on 4 vCPUs (Intel Xeon).", "HSE06 single point with band energies (10 atoms, 24 k-points, bands at 3 k-points): 9 s on 16 vCPUs (Intel Xeon).", "HSE06 single point, 3 runs (cell with vacuum): from 21 s (20 atoms, 9 k-points) to 56 s (30 atoms, 6 k-points) on 16 vCPUs (Intel Xeon), summing to 1.9 min.", "Together these used 4.2 vCPU-hours.", "These runs were for 3 cuts of its faces together."]}}